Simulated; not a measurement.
{"formula": "PrMg2Ni9", "space_group": "R-3m", "property": "electric field gradients and quadrupole couplings", "method": {"name": "r²SCAN", "program": "our DFT code", "known_error": "In our tests on 74 crystals, none a known magnet or with a U, 83 quadrupole couplings lay typically 10% from the measured ones, but small ones can be far off, and in four salts with nearly degenerate d orbitals Fe's Mössbauer splittings were mostly 1.6 to 3 times too large."}, "notes": ["The gradients are for atoms at rest. Vzz is the tensor's principal value of largest size. A coupling is the size of eQVzz/h, for the isotope's tabulated quadrupole moment Q (Stone, IAEA, INDC(NDS)-0833, 2021). A site's number counts its element's sites in the structure's order.", "The gradients are those of the magnetic state, whose order, uneven filling of the orbitals or slight distortion can give a site a gradient or an asymmetry that the structure's symmetry forbids. Where it makes a site's atoms differ, the largest is given. An NQR line leaves out the hyperfine field of that order, which would split it.", "In our tests on five metals of lanthanides with 4f in the core, each relaxed in both codes, our DFT code's and VASP's gradients at atoms other than the lanthanide and Pt differed by up to a quarter, and small ones and their asymmetries by more.", "Any hyperfine field from the 4f moments of Pr is left out.", "The remaining notes are on the crystal's structure and ground state.", "Pr is calculated as trivalent, with its 4f electrons held in the core, so their moment and levels are left out. Its PAW file is pslibrary's, regenerated with an added f projector that was set by agreement with VASP."], "caution": "Some of these results are doubtful; see the notes after them.", "values": {"sites": {"Pr": {"Vzz_1e21_V_per_m2": null}, "Mg": {"Vzz_1e21_V_per_m2": 0.04}, "Ni1": {"Vzz_1e21_V_per_m2": null}, "Ni2": {"Vzz_1e21_V_per_m2": -0.79, "asymmetry": 0.0, "isotope": "61Ni", "quadrupole_coupling_size_MHz": 3.08, "highest_NQR_line_MHz": 1.54}, "Ni3": {"Vzz_1e21_V_per_m2": -1.53, "asymmetry": 0.42, "isotope": "61Ni", "quadrupole_coupling_size_MHz": 6.0, "highest_NQR_line_MHz": 3.09}}}, "structure": {"cell": {"a": 4.863, "c": 23.447}, "sites": [["Pr", "3a", 0, 0, 0], ["Mg", "6c", 0, 0, 0.1448], ["Ni", "3b", 0, 0, 0.5], ["Ni", "6c", 0, 0, 0.3337], ["Ni", "18h", 0.1653, 0.8347, 0.2483]], "relaxed_in": "r²SCAN", "starting_structure": "a calculated one from the Materials Project"}, "ground_state": {"method": "r²SCAN", "program": "our DFT code", "energy_above_hull_meV_per_atom": 4, "magnetic_order_without_4f_moments": "ferromagnetic"}, "notes_on_the_results": {"notes": ["In 10²¹ V/m², Vzz comes out as +4.88 (asymmetry 0.00) at Pr. That isn't given as a value, since the 4f electrons are frozen as a round shell, which leaves out their own gradient.", "In 10²¹ V/m², Vzz comes out as −0.03 (asymmetry 0.00) at Ni1. That isn't given as a value, since it changes much with the k-points.", "The gradient at Ni2 and Ni3 is less sure than the known error says. In our repeats of gradients over 0.3 × 10²¹ V/m² that passed our other checks, our DFT code's and VASP's sizes differed by over a quarter at 17 of 48 sites of Ni and 12 of 44 of Ir, against 4% of all others.", "At Ni2 and Ni3, a coarser mesh of k-points may change the gradient by up to a quarter, or by 0.04 × 10²¹ V/m² where it is small.", "At Mg the asymmetry comes out as 0.00, with Vzz along c, and 25Mg's coupling and highest NQR line as 0.186 and 0.056 MHz. Only Vzz is given as a value, and it shows only that the gradient is near zero, since in a metal so small a one may be mostly the k-mesh's noise.", "The remaining notes are on the crystal's structure and ground state.", "DFT often gives a metal weak moments, outside its 4f shells, that the real one lacks, so this one's may not be real."]}, "run_times": {"this_property": ["Our DFT code, r²SCAN single point with electric field gradients, 2 runs (12 atoms, spin-polarised): 25 s (500 k-points) and 53 s (1,323 k-points) on 16 vCPUs (AMD EPYC)."]}}